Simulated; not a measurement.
{"formula": "Hf3NiIr2Ga2Al", "space_group": "Amm2", "property": "orbital make-up of the electronic states", "method": {"name": "r²SCAN, with Löwdin's projections of the states", "program": "our DFT code", "known_error": "In our tests on 61 crystals, our DFT code and VASP agreed within 0.05 eV on a centre and 1 point on a share nine times in ten, but another choice of orbitals often changes a share by 10 to 60% of itself, and typically moves a centre by 0.1 eV, or by 0.3 for an early metal's d and 0.7 for a metal's p."}, "notes": ["Our DFT code projects the states on free atoms' orbitals, made orthogonal by Löwdin's method, and our own script averages over energy, so counts and shares are approximate.", "A shell's centre is the mean energy of the middle 80% of its filled states, over all its element's atoms, and its marks are the means around their 10% and 90% points. Its count includes its share of the bonds, so a formally empty shell has one too.", "Energies are from the Fermi level, and states are counted down to −12 eV, or −17 for Hf 5d, Ga 4s, Ga 4p and Al 3p. A shell may have gaps between its marks, so its centre is a mean and needn't be a level. Weight in a distant band can pull a mark far out, and the centre too.", "Densities of states are of both spins, and are converged to about 5%, except beside narrow peaks and in dips. Those at the Fermi level are averaged over about 0.1 eV, so beside a steep edge they take in its tail.", "The rest of the states lies in shells that aren't named, such as most elements' outer s, or in no orbital, as between the atoms. Most metals' empty p shells aren't projected on, so their neighbours' counts and shares take in part of that weight.", "These states are calculated without spin–orbit coupling, which would split Hf 5d and Ir 5d."], "structure": {"cell": {"a": 3.218, "b": 12.607, "c": 7.227}, "sites": [["Hf", "2a", 0, 0, 0], ["Hf", "4d", 0, 0.1968, 0.4185], ["Ni", "2a", 0, 0, 0.6128], ["Ir", "4e", 0.5, 0.1644, 0.1167], ["Ga", "4e", 0.5, 0.1305, 0.7415], ["Al", "2b", 0.5, 0, 0.3551]], "relaxed_in": "r²SCAN", "starting_structure": "a calculated one from the Open Quantum Materials Database"}, "values": {"filled_shells": {"Hf 5d": {"electrons_per_atom": 3.0, "centre_eV": -2.93, "lower_mark_eV": -6.1, "upper_mark_eV": -0.5}, "Ni 3d": {"electrons_per_atom": 8.8, "centre_eV": -2.13, "lower_mark_eV": -3.2, "upper_mark_eV": -1.0}, "Ir 5d": {"electrons_per_atom": 7.9, "centre_eV": -3.34, "lower_mark_eV": -4.9, "upper_mark_eV": -1.8}, "Ga 4s": {"electrons_per_atom": 1.1, "centre_eV": -7.02, "lower_mark_eV": -9.3, "upper_mark_eV": -2.7}, "Ga 4p": {"electrons_per_atom": 2.4, "centre_eV": -3.23, "lower_mark_eV": -6.9, "upper_mark_eV": -0.5}, "Al 3p": {"electrons_per_atom": 2.3, "centre_eV": -3.25, "lower_mark_eV": -6.8, "upper_mark_eV": -0.5}}, "states_at_the_fermi_level_per_eV_per_atom": 0.21, "mean_states_per_eV_per_atom_in_ranges_from_the_fermi_level": {"−1.5 to 0 eV": 0.61, "−0.3 to 0 eV": 0.55, "0 to 0.3 eV": 0.16, "0 to 1.5 eV": 0.4}, "shares_at_the_fermi_level_percent": {"Hf 5d": 42, "Ga 4p": 17, "Ir 5d": 16, "Ni 3d": 9, "Al 3p": 8, "Ga 4s": 1, "the rest": 7}, "states_at_the_fermi_level_per_eV_per_atom_of_its_element": {"Hf 5d": 0.27, "Ni 3d": 0.18, "Ir 5d": 0.15, "Ga 4s": 0.006, "Ga 4p": 0.16, "Al 3p": 0.15}}, "ground_state": {"method": "r²SCAN", "program": "our DFT code", "energy_above_hull_meV_per_atom": 4, "magnetic_order": "none"}, "notes_on_the_results": {"notes": ["Within 1.5 eV of the Fermi level the density of states, per eV and atom and averaged over about 0.1 eV, is highest (0.85) at −0.85 eV. Within 1.5 eV of the Fermi level it is lowest (0.15) at +0.10 eV."]}, "run_times": {"this_property": ["Our DFT code, r²SCAN single point with density of states (9 atoms, 396 k-points, 2,420-point k-mesh for the density of states): 67 s on 16 vCPUs (Intel Xeon)."]}}